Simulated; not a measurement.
{"formula": "LiAgCeBr6", "space_group": "P-31c", "property": "refractive index and optical absorption", "method": {"name": "r²SCAN+rVV10 by independent particles, moved to HSE06's gap, without excitons, local fields, phonons or spin–orbit coupling", "program": "dft", "known_error": "In our tests on 54 crystals with direct gaps over 1.2 eV, it missed the refractive index measured below the gap by 3% on average, while Abbe numbers were about a quarter too high, and absorption near the edge was often only half the measured."}, "notes": ["The onsets share the error of HSE06's gap. In our three tests on gaps that end in an empty f level, HSE06 without spin–orbit coupling lay 0 to 1.1 eV above the measured optical gap.", "The remaining notes are on the crystal's structure and ground state.", "r²SCAN leaves the 4f electron of trivalent Ce at the Fermi level, which can make an insulator a metal. A partly filled 4f shell has several states in r²SCAN, and a calculation can end in one that is up to 0.1 eV per atom above the lowest.", "r²SCAN+rVV10 puts Cu's and Ag's filled d levels too high, so such a compound's gap is typically 1 to 2 eV too narrow, and can close."], "caution": "Some of these results are doubtful; see the notes after them.", "structure": {"cell": {"a": 6.87, "c": 12.632}, "sites": [["Li", "2c", "1/3", "2/3", 0.25], ["Ag", "2b", 0, 0, 0], ["Ce", "2d", "2/3", "1/3", 0.25], ["Br", "12i", 0.0074, 0.3462, 0.125]], "relaxed_in": "r²SCAN+rVV10", "starting_structure": "a calculated one from the Alexandria database"}, "values": {"refractive_index_at_long_wavelengths": 2.18, "electronic_permittivity": 4.74, "refractive_index_at_589_nm": 2.71, "refractive_index_at_589_nm_by_polarisation": {"across c": 2.68, "along c": 2.76}, "birefringence_at_long_wavelengths": 0.001, "birefringence_at_589_nm": 0.084, "abbe_number": null, "onset_of_direct_absorption_at_1_per_μm_eV": 2.15, "onset_above_band_gap_eV": 0.17, "onset_of_direct_absorption_at_10_per_μm_eV": 2.23, "direct_absorption_at_589_nm_per_μm": 0.25, "efficiency_of_an_ideal_solar_cell_0.5_μm_thick_by_direct_absorption_percent": 18.5}, "ground_state": {"method": "r²SCAN+rVV10", "program": "dft", "energy_above_hull_meV_per_atom": 10, "magnetic_order": "none"}, "notes_on_the_results": {"notes": ["Every transition is moved up by 1.12 eV, which makes the least direct gap 2.01 eV, as in HSE06. The band gap in HSE06 is 1.98 eV, and without phonons nothing is absorbed between the two.", "The transition across r²SCAN+rVV10's least direct gap, at M, is forbidden or nearly so: its Kane energy 2|p|²/m is under 0.01 eV. No transition at that point up to 3.0 eV higher has a mean Kane energy of 1 eV.", "The polarisations' onsets lie close together: their spread, from where one reaches 1 per μm to where all do, is 0.01 eV.", "Up to 9 eV, the mean ε₂, smoothed by 0.1 eV, has 5 peaks, of which the lowest in energy and the most prominent are 4.6 at 2.5 eV, 2.7 at 5.8 eV, 3.7 at 6.6 eV and 3.2 at 8.0 eV.", "Light of 589 nm lies above the direct gap, so the index there is the real part of a complex one, which we haven't tested and which can change fast with the wavelength. The mean index doesn't rise from 656 nm to 486, where it is 2.46 and 2.37, so it has no Abbe number.", "Sunlight (AM1.5G) offers 15.0 mA/cm² above the band gap of 1.98 eV, of which a film 500 nm thick on a mirror, with no reflection at its front, absorbs 12.0. With only the radiative loss of a perfect absorber with that gap, a film's efficiency would be 18.5%. That is as uncertain as the absorption near the edge.", "The shift exceeds the gap that it corrects, so the strength of the absorption near the edge is uncertain. r²SCAN+rVV10 misplaces the f levels of Ce, so the transitions from or to them are unreliable.", "Spin–orbit coupling, which is left out, narrows the band gap by 0.08 eV, and may move the onsets by as much.", "The remaining notes are on the crystal's structure and ground state.", "Its Ce comes out tetravalent, with no moment, which is doubtful in a compound without N, O, F or Cl: in our tests Ce was trivalent in all 30 such compounds that had a gap and a measured structure, though most of their formulas ask for that. So the real crystal, if it exists, may have moments on Ce, and then a narrower gap or none, whatever the method's usual error."]}, "run_times": {"this_property": ["HSE06 single point with band energies (18 atoms, 48 k-points, bands at 4 k-points): 3.9 min on 16 vCPUs (Intel Xeon).", "r²SCAN+rVV10 single point with independent-particle optics (18 atoms, 75 k-points, 192 bands, k·p interpolation between the k-points): 2.6 min on 4 vCPUs (Intel Xeon).", "r²SCAN+rVV10 single point with independent-particle optics (18 atoms, 75 k-points, 1 k-point for the optics, 53 empty bands): 2.4 min on 4 vCPUs (Intel Xeon).", "Together these used 82 vCPU-minutes."]}}